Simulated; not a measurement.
{"title": "The resistivity that dilute Ru adds to Al3Sc", "method": "Plane-wave PAW DFT in our DFT code, at 570 eV with a Fermi–Dirac smearing of 0.1 eV. In a small cell of 64 sites, r²SCAN relaxed each defect from one or more shaken starts with no symmetry, and the lowest end was searched for lower electronic and magnetic states in each functional but LAK, which is run without spin, and only where r²SCAN finds no moment. A moment that gains under 0.01 eV is dropped. That form, and up to two within 0.2 eV of it, were then relaxed with their symmetry held in a large cell of 216 sites at the crystal's own lattice, which chose between them. The resistivity is that of a lone defect in the infinite metal, to all orders in the large cell's self-consistent potential (on 4×4×4 k-points), and is averaged over its equivalent sites and orientations. One at.% is one defect for each 100 of the crystal's atoms. PBEsol, RPBE and LAK take the same structure, scaled to their own volume of the crystal. It's the cold, dilute limit, with no phonons, clusters or Kondo effect, and with no spin–orbit coupling unless that is named.", "our tests": "In our r²SCAN tests on about ten symmetric defects in six good metals, a denser mesh or a smearing of 0.04 eV changed the resistivity by at most 2%, and a cell of half the size by at most 4% (or 5% for one very weak scatterer). On 28 impurities' places, about twice as many fresh starts of the same kinds found nothing lower by more than about 0.01 eV, but other kinds of start often did. The functionals' spread is no bound on the error. Where H, B, C, N, O, F, P, S, Cl or Ar stands for a host atom, it was also searched from farther off that site. That found a lower form or pair at about one site in five, as their records say. Other guests had that search only in a few roomy hosts. About 600 of the searched sites also had a wider search in VASP, which led to a still lower form or pair at about 4% of them, so some of the rest probably have one too.", "lab check": "This method passed its lab check on elemental metals. The main method differed from the measured residual resistivities of 67 solutes and vacancies, in 12 elemental metals, by 30% on average, where our limit for passing is 35%. The 6 vacancies were off by a factor of 1.6 on average (5 too high), and the 12 solutes in cobalt by a factor of 1.6 on average (11 too low). The worst was a magnetic solute, too low by a factor of 4.9 in r²SCAN, but within a quarter in three other functionals. The main method differed from 6 less certain values, among them Ru's only two, by a factor of 2.3 on average. We found no measurement for Rh, Ir or a compound.", "host": {"formula": "Al3Sc", "structure": "L12", "space group": "Pm-3m (221)", "a, b and c in r²SCAN, Å": [4.087, 4.087, 4.087]}, "defects": [{"defect": "Ru on the Sc site", "the added resistivity in the dilute limit, in µΩ·cm per at.%, as a mean over directions": {"r²SCAN": 30.9, "PBEsol": 30.8, "RPBE": 30.6, "LAK": 30.5}, "the methods' range, as % of their mean": 1, "that resistivity from the small cell, in r²SCAN": {"relaxed": 30.9, "with the host's atoms left on their sites": 28.5}, "the relaxed defect, in r²SCAN": {"nearest atoms' distances from it, Å (and those of their sites in the perfect crystal)": ["3 Al at 2.52 (2.50)", "6 Al at 2.81 (2.93)"], "largest move of a host atom, Å": 0.12, "distance from the site's middle, Å": 0.5, "swelling of the crystal at a fixed number of sites, Å³, from the stress": -7.8, "Bader charge, e": -2.81, "host atoms' median Bader charges, e": {"Sc": 1.26, "Al": -0.42}}, "search": {"starts": 1}}, {"defect": "Ru on the Al site", "the added resistivity in the dilute limit, in µΩ·cm per at.%, as a mean over directions": {"r²SCAN": 28.9, "PBEsol": 28.5, "RPBE": 27.7, "LAK": 29.3}, "the methods' range, as % of their mean": 6, "that resistivity from the small cell, in r²SCAN": {"relaxed": 29.2, "with the host's atoms left on their sites": 31.8}, "the relaxed defect, in r²SCAN": {"nearest atoms' distances from it, Å (and those of their sites in the perfect crystal)": ["8 Al at 2.76 (2.89)", "4 Sc at 2.93 (2.89)"], "largest move of a host atom, Å": 0.13, "swelling of the crystal at a fixed number of sites, Å³, from the stress": -2.8, "Bader charge, e": -2.47, "host atoms' median Bader charges, e": {"Sc": 1.26, "Al": -0.42}}, "search": {"starts": 1}}], "where it sits": {"about": "Each place's energy over the lowest one's, in eV, with any host atom that it replaces returned to the crystal. Vibrations are left out, and this doesn't say how much dissolves. The energies depend on the host's chemical potentials, and are given at the two outer bounds, where one of its own point defects costs nothing. A compound that forms a second phase first can stop an eV or more short of either. A functional is left out if those defects lack it, or if in it they would form by themselves. A place that is lowest at both bounds is lowest at any composition, and otherwise these don't settle it.", "at the bound that is rich in Al": {"on the Sc site": {"r²SCAN": 0.0, "PBEsol": 0.0, "RPBE": 0.0}, "on the Al site": {"r²SCAN": 0.5, "PBEsol": 0.56, "RPBE": 0.37}}, "at the bound that is rich in Sc": {"on the Sc site": {"r²SCAN": 2.96, "PBEsol": 2.82, "RPBE": 2.6}, "on the Al site": {"r²SCAN": 0.0, "PBEsol": 0.0, "RPBE": 0.0}}, "halfway between those": {"on the Sc site": {"r²SCAN": 1.23, "PBEsol": 1.13, "RPBE": 1.11}, "on the Al site": {"r²SCAN": 0.0, "PBEsol": 0.0, "RPBE": 0.0}}}, "series": ["The resistivity of Ru in place of an atom in conductors for wiring", "The resistivity of foreign atoms on the Sc site of Al3Sc", "The resistivity of foreign atoms on the Al site of Al3Sc"], "structures, in r²SCAN": {"crystal": {"primitive vectors, Å": [[4.0871, 0.0, 0.0], [0.0, 4.0871, 0.0], [0.0, 0.0, 4.0871]], "atoms, Å": ["Sc 0 0 0", "Al 0 2.0435 2.0435", "Al 2.0435 0 2.0435", "Al 2.0435 2.0435 0"], "supercell, in primitive vectors": [[3, 0, 3], [0, 3, 3], [-3, 0, 3]]}, "Ru on the Sc site": {"place in the crystal, Å": [0.0, 0.0, 0.0], "nearest atoms, from there": ["Ru 0.288 0.288 0.288", "Al 0.002 1.948 -1.963", "Al 1.948 0.002 -1.963", "Al 0.002 -1.963 1.948", "Al 1.948 -1.963 0.002", "Al -1.963 0.002 1.948", "Al -1.963 1.948 0.002", "Al -1.993 -1.993 -0.024", "Al -0.024 -1.993 -1.993", "Al -1.993 -0.024 -1.993", "Al 0.026 2.06 2.06", "Al 2.06 0.026 2.06", "Al 2.06 2.06 0.026", "Sc 4.103 0.009 0.009", "Sc 0.009 0.009 4.103", "Sc 0.009 4.103 0.009", "Sc -0.007 -0.007 -4.122", "Sc -0.007 -4.122 -0.007", "Sc -4.122 -0.007 -0.007", "Al 4.051 -2.025 -2.025", "Al -2.025 4.051 -2.025", "Al -2.025 -2.025 4.051", "Al 2.027 2.027 -4.052", "Al 2.027 -4.052 2.027", "Al -4.052 2.027 2.027"]}, "Ru on the Al site": {"place in the crystal, Å": [0.0, 2.044, 2.044], "nearest atoms, from there": ["Ru 0 0 0", "Al -1.954 0 1.947", "Al 1.954 -1.947 0", "Al 1.954 0 -1.947", "Al 1.954 0 1.947", "Al 1.954 1.947 0", "Al -1.954 -1.947 0", "Al -1.954 0 -1.947", "Al -1.954 1.947 0", "Sc 0 -2.073 -2.073", "Sc 0 -2.073 2.073", "Sc 0 2.073 2.073", "Sc 0 2.073 -2.073", "Al 4.09 0 0", "Al -4.09 0 0", "Al 0 0 4.093", "Al 0 0 -4.093", "Al 0 4.093 0", "Al 0 -4.093 0"]}}, "run_times": ["r²SCAN relaxation of the perfect crystal in our DFT code (4 atoms): 6 s on 8 vCPUs (AMD EPYC).", "r²SCAN relaxations from several starts, without symmetry, in our DFT code, 2 runs (64 atoms): 250 to 263 s each on 16 vCPUs (AMD EPYC).", "r²SCAN search for lower electronic states in our DFT code, 2 runs (64 atoms): 216 to 362 s each on 16 vCPUs (AMD EPYC).", "PBEsol stresses of the perfect crystal, for its volume, in our DFT code (4 atoms): 9 s on 8 vCPUs (AMD EPYC).", "PBEsol search for lower electronic states in our DFT code, 2 runs (64 atoms): 61 to 84 s each on 16 vCPUs (AMD EPYC).", "RPBE stresses of the perfect crystal, for its volume, in our DFT code (4 atoms): 8 s on 8 vCPUs (AMD EPYC).", "RPBE search for lower electronic states in our DFT code, 2 runs (64 atoms): 68 to 181 s each on 16 vCPUs (AMD EPYC, Intel Xeon).", "r²SCAN relaxation in our DFT code, 2 runs (216 atoms): 125 to 555 s each on 16 vCPUs (AMD EPYC).", "r²SCAN residual resistivity in our DFT code, 6 runs (64 to 216 atoms): 46 to 395 s each on 16 vCPUs (AMD EPYC).", "PBEsol residual resistivity in our DFT code, 2 runs (216 atoms): 161 to 280 s each on 16 vCPUs (AMD EPYC).", "RPBE residual resistivity in our DFT code, 2 runs (216 atoms): 352 to 356 s each on 16 vCPUs (AMD EPYC).", "LAK stresses of the perfect crystal, for its volume, in our DFT code (4 atoms): 9 s on 8 vCPUs (AMD EPYC).", "LAK residual resistivity in our DFT code, 2 runs (216 atoms): 253 to 343 s each on 16 vCPUs (AMD EPYC).", "r²SCAN single point on the perfect supercell in our DFT code, 2 runs (64 to 216 atoms): 6 to 18 s each on 16 vCPUs (AMD EPYC).", "PBEsol single point on the perfect supercell in our DFT code (216 atoms): 18 s on 16 vCPUs (AMD EPYC).", "RPBE single point on the perfect supercell in our DFT code (216 atoms): 18 s on 16 vCPUs (AMD EPYC).", "r²SCAN stresses of the perfect crystal, for its volume, in our DFT code (4 atoms): 10 s on 8 vCPUs (AMD EPYC)."]}